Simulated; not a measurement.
{"formula": "Sr2PtGa3", "space_group": "P-6m2", "property": "orbital make-up of the electronic states", "method": {"name": "r²SCAN, with Löwdin's projections of the states", "program": "our DFT code", "known_error": "In our tests on 61 crystals, our DFT code and VASP agreed within 0.05 eV on a centre and 1 point on a share nine times in ten, but another choice of orbitals often changes a share by 10 to 60% of itself, and typically moves a centre by 0.1 eV, or by 0.3 for an early metal's d and 0.7 for a metal's p."}, "notes": ["Our DFT code projects the states on free atoms' orbitals, made orthogonal by Löwdin's method, and our own script averages over energy, so counts and shares are approximate.", "A shell's centre is the mean energy of the middle 80% of its filled states, over all its element's atoms, and its marks are the means around their 10% and 90% points. Its count includes its share of the bonds, so a formally empty shell has one too.", "Energies are from the Fermi level, and states are counted down to −12 eV, or −17 for Ga 4s and Ga 4p. A shell may have gaps between its marks, so its centre is a mean and needn't be a level. Weight in a distant band can pull a mark far out, and the centre too.", "Densities of states are of both spins, and are converged to about 5%, except beside narrow peaks and in dips. Those at the Fermi level are averaged over about 0.1 eV, so beside a steep edge they take in its tail.", "The rest of the states lies in shells that aren't named, such as most elements' outer s, or in no orbital, as between the atoms. Most metals' empty p shells aren't projected on, so their neighbours' counts and shares take in part of that weight.", "The empty d shell of Sr is projected on for the shares, and not for the counts.", "The d shell of Sr is wide enough to take in part of the neighbours' states, so its weight at the Fermi level can be too high.", "These states are calculated without spin–orbit coupling, which would split Pt 5d."], "structure": {"cell": {"a": 4.308, "c": 9.36}, "sites": [["Sr", "2g", 0, 0, 0.2426], ["Pt", "1c", "1/3", "2/3", 0], ["Ga", "1d", "1/3", "2/3", 0.5], ["Ga", "1e", "2/3", "1/3", 0], ["Ga", "1f", "2/3", "1/3", 0.5]], "relaxed_in": "r²SCAN", "starting_structure": "a calculated one, made by putting other elements into a structure from the Materials Project or the Crystallography Open Database and relaxing it with the learned potential PET-OMat"}, "values": {"filled_shells": {"Pt 5d": {"electrons_per_atom": 9.2, "centre_eV": -3.29, "lower_mark_eV": -4.4, "upper_mark_eV": -2.4}, "Ga 4s": {"electrons_per_atom": 1.3, "centre_eV": -6.53, "lower_mark_eV": -8.5, "upper_mark_eV": -2.3}, "Ga 4p": {"electrons_per_atom": 2.5, "centre_eV": -2.35, "lower_mark_eV": -6.0, "upper_mark_eV": -0.4}}, "states_at_the_fermi_level_per_eV_per_atom": 0.59, "mean_states_per_eV_per_atom_in_ranges_from_the_fermi_level": {"−1.5 to 0 eV": 0.47, "−0.3 to 0 eV": 0.49, "0 to 0.3 eV": 0.63, "0 to 1.5 eV": 0.49}, "shares_at_the_fermi_level_percent": {"Ga 4p": 49, "Sr 4d": 32, "Pt 5d": 9, "Ga 4s": 2, "the rest": 8}, "states_at_the_fermi_level_per_eV_per_atom_of_its_element": {"Sr 4d": 0.57, "Pt 5d": 0.31, "Ga 4s": 0.024, "Ga 4p": 0.58}}, "ground_state": {"method": "r²SCAN", "program": "our DFT code", "energy_above_hull_meV_per_atom": 21, "magnetic_order": "none"}, "notes_on_the_results": {"notes": ["Within 1.5 eV of the Fermi level the density of states, per eV and atom and averaged over about 0.1 eV, is highest (0.67) at +0.10 eV. It stays above half of that from −0.58 to +0.47 eV. Within 1.5 eV of the Fermi level it is lowest (0.25) at the lower end of that range."]}, "run_times": {"this_property": ["Our DFT code, r²SCAN single point with density of states, 2 runs (6 atoms, 400 k-points, 2,268-point k-mesh for the density of states): 61 to 63 s each on 4 vCPUs (AMD EPYC).", "Of these, the runs added for the analysis of the shells (methods run: r²SCAN) used 4.1 vCPU-minutes.", "Of these, the runs added for the analysis of the Fermi level (methods run: r²SCAN) used 4.2 vCPU-minutes.", "A calculation may also rest on runs that weren't added for it."]}}